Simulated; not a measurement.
{"series": "A film of a tetragonal (P4mm) perovskite-type crystal (001), 11 cation planes thick, ending in BO₂, at the polar bulk's lattice, between Ru(0001) electrodes", "what_changes": "the film", "about": "These values are gathered from the members' own records, and the series may have further members that aren't given here. A pair of members is compared in the methods that have both. The methods disagree on it if two put it in opposite orders, each by more than any stated margin, and it's otherwise too close to tell if one is within that margin. Signs are counted likewise. A percentage is null where the mean size is within the margin. Agreement between methods doesn't show that they're right.", "quantities": [{"quantity": "the electron barrier at the top electrode, with the polarisation pointing towards it, with HSE06's band edges, in eV", "methods_and_checks": ["Each is a shorted, periodic stack at 0 K, relaxed in r²SCAN+rVV10 in VASP from one domain, with interfaces that the learned potential PET-MAD proposed. The other methods are single points on that structure. The electrodes are strained onto the film, by amounts and in cells that can differ between members. An alloy is one ordered arrangement. A stack with an electrode of pure Fe, Co or Ni has collinear spin, and any other has no spin, even if it's magnetic. A barrier is the distance from the Fermi level to the film's band edge, extrapolated to its outermost cations along the straight line of the electrostatic potential at its middle's atoms, whose slope is the field. In a polar (001) fluorite that line is fitted with a tail from each face, which falls to 31% a plane, so its field is the one that the middle would have without the faces' distortions. The values with HSE06's edges are r²SCAN+rVV10's, moved by HSE06's shift of the edge in the film's bulk, so for one bulk their changes are r²SCAN+rVV10's own. These ideal interfaces miss our marks against measured ones, which are rough, oxidised and full of defects. Our 52 barriers with HSE06's edges are a mean of 0.6 eV (28%) off, counting three that we couldn't calculate as wholly wrong, and their changes between electrodes 0.47 eV (94%), with 71% of signs right. In GaN the Fermi level always came out too near the valence band, by up to 1.2 eV. In our own tests, HSE06 in the whole stack differed from its edges alone by a mean of 0.15 eV, and by up to 0.7 (25%). An electrode twice as thick moved two stacks' barriers by up to 0.07 eV (3%), and Quantum ESPRESSO matched VASP's PBEsol barriers to a mean of 0.01 eV (under 1%). Faces of nearly the same energy can have very different barriers, and the search can miss a lower one. Between HfO₂, Hf₀.₅Zr₀.₅O₂ and ZrO₂ on one electrode, beyond the usual shift between those films, 30% of the barriers differed by over 0.25 eV (14% of their mean), and the worst by 2.5 eV, which can reverse the change on switching. So such a difference may come from the face that was found, and not from the film or electrode."]}, {"quantity": "the electron barrier at the top electrode, with the polarisation pointing towards it, in eV", "methods_and_checks": ["Each is a shorted, periodic stack at 0 K, relaxed in r²SCAN+rVV10 in VASP from one domain, with interfaces that the learned potential PET-MAD proposed. The other methods are single points on that structure. The electrodes are strained onto the film, by amounts and in cells that can differ between members. An alloy is one ordered arrangement. A stack with an electrode of pure Fe, Co or Ni has collinear spin, and any other has no spin, even if it's magnetic. A barrier is the distance from the Fermi level to the film's band edge, extrapolated to its outermost cations along the straight line of the electrostatic potential at its middle's atoms, whose slope is the field. In a polar (001) fluorite that line is fitted with a tail from each face, which falls to 31% a plane, so its field is the one that the middle would have without the faces' distortions. These ideal interfaces miss our marks against measured ones, which are rough, oxidised and full of defects. Our 52 barriers with HSE06's edges are a mean of 0.6 eV (28%) off, counting three that we couldn't calculate as wholly wrong, and their changes between electrodes 0.47 eV (94%), with 71% of signs right. In GaN the Fermi level always came out too near the valence band, by up to 1.2 eV. In our own tests, HSE06 in the whole stack differed from its edges alone by a mean of 0.15 eV, and by up to 0.7 (25%). An electrode twice as thick moved two stacks' barriers by up to 0.07 eV (3%), and Quantum ESPRESSO matched VASP's PBEsol barriers to a mean of 0.01 eV (under 1%). Faces of nearly the same energy can have very different barriers, and the search can miss a lower one. Between HfO₂, Hf₀.₅Zr₀.₅O₂ and ZrO₂ on one electrode, beyond the usual shift between those films, 30% of the barriers differed by over 0.25 eV (14% of their mean), and the worst by 2.5 eV, which can reverse the change on switching. So such a difference may come from the face that was found, and not from the film or electrode."], "members": [{"member": "BaTiO₃", "note": "Its cell has 94 Å², with an electrode strained by up to 2%. ", "RPBE": -0.27, "TASK": -0.27}, {"member": "PbTiO₃", "note": "Its cell has 75 Å², with an electrode strained by up to 2%. It has doubts on carriers that may spill into the film in r²SCAN+rVV10 and a barrier that electrons in the film probably pin.", "r²SCAN+rVV10": 0.07, "PBEsol": 0.02, "LDA": 0.01, "RPBE": 0.03}, {"member": "PbZr₀.₅Ti₀.₅O₃", "note": "Its cell has 95 Å², with an electrode strained by up to 2%.", "r²SCAN+rVV10": 0.66, "PBEsol": 0.48, "LDA": 0.42, "RPBE": 0.51, "TASK": 0.79}]}, {"quantity": "the electron barrier at the top electrode, with the polarisation pointing away from it, with HSE06's band edges, in eV", "methods_and_checks": ["Each is a shorted, periodic stack at 0 K, relaxed in r²SCAN+rVV10 in VASP from one domain, with interfaces that the learned potential PET-MAD proposed. The other methods are single points on that structure. The electrodes are strained onto the film, by amounts and in cells that can differ between members. An alloy is one ordered arrangement. A stack with an electrode of pure Fe, Co or Ni has collinear spin, and any other has no spin, even if it's magnetic. A barrier is the distance from the Fermi level to the film's band edge, extrapolated to its outermost cations along the straight line of the electrostatic potential at its middle's atoms, whose slope is the field. In a polar (001) fluorite that line is fitted with a tail from each face, which falls to 31% a plane, so its field is the one that the middle would have without the faces' distortions. The values with HSE06's edges are r²SCAN+rVV10's, moved by HSE06's shift of the edge in the film's bulk, so for one bulk their changes are r²SCAN+rVV10's own. These ideal interfaces miss our marks against measured ones, which are rough, oxidised and full of defects. Our 52 barriers with HSE06's edges are a mean of 0.6 eV (28%) off, counting three that we couldn't calculate as wholly wrong, and their changes between electrodes 0.47 eV (94%), with 71% of signs right. In GaN the Fermi level always came out too near the valence band, by up to 1.2 eV. In our own tests, HSE06 in the whole stack differed from its edges alone by a mean of 0.15 eV, and by up to 0.7 (25%). An electrode twice as thick moved two stacks' barriers by up to 0.07 eV (3%), and Quantum ESPRESSO matched VASP's PBEsol barriers to a mean of 0.01 eV (under 1%). Faces of nearly the same energy can have very different barriers, and the search can miss a lower one. Between HfO₂, Hf₀.₅Zr₀.₅O₂ and ZrO₂ on one electrode, beyond the usual shift between those films, 30% of the barriers differed by over 0.25 eV (14% of their mean), and the worst by 2.5 eV, which can reverse the change on switching. So such a difference may come from the face that was found, and not from the film or electrode."], "members": [{"member": "BaTiO₃", "note": "Its cell has 94 Å², with an electrode strained by up to 2%. ", "HSE06's edges on r²SCAN+rVV10's line-up": 0.43}, {"member": "PbTiO₃", "note": "Its cell has 75 Å², with an electrode strained by up to 2%. It has doubts on carriers that may spill into the film in r²SCAN+rVV10 and a barrier that electrons in the film probably pin.", "HSE06's edges on r²SCAN+rVV10's line-up": 0.77}, {"member": "PbZr₀.₅Ti₀.₅O₃", "note": "Its cell has 95 Å², with an electrode strained by up to 2%.", "HSE06's edges on r²SCAN+rVV10's line-up": 1.25}]}, {"quantity": "the electron barrier at the top electrode, with the polarisation pointing away from it, in eV", "methods_and_checks": ["Each is a shorted, periodic stack at 0 K, relaxed in r²SCAN+rVV10 in VASP from one domain, with interfaces that the learned potential PET-MAD proposed. The other methods are single points on that structure. The electrodes are strained onto the film, by amounts and in cells that can differ between members. An alloy is one ordered arrangement. A stack with an electrode of pure Fe, Co or Ni has collinear spin, and any other has no spin, even if it's magnetic. A barrier is the distance from the Fermi level to the film's band edge, extrapolated to its outermost cations along the straight line of the electrostatic potential at its middle's atoms, whose slope is the field. In a polar (001) fluorite that line is fitted with a tail from each face, which falls to 31% a plane, so its field is the one that the middle would have without the faces' distortions. These ideal interfaces miss our marks against measured ones, which are rough, oxidised and full of defects. Our 52 barriers with HSE06's edges are a mean of 0.6 eV (28%) off, counting three that we couldn't calculate as wholly wrong, and their changes between electrodes 0.47 eV (94%), with 71% of signs right. In GaN the Fermi level always came out too near the valence band, by up to 1.2 eV. In our own tests, HSE06 in the whole stack differed from its edges alone by a mean of 0.15 eV, and by up to 0.7 (25%). An electrode twice as thick moved two stacks' barriers by up to 0.07 eV (3%), and Quantum ESPRESSO matched VASP's PBEsol barriers to a mean of 0.01 eV (under 1%). Faces of nearly the same energy can have very different barriers, and the search can miss a lower one. Between HfO₂, Hf₀.₅Zr₀.₅O₂ and ZrO₂ on one electrode, beyond the usual shift between those films, 30% of the barriers differed by over 0.25 eV (14% of their mean), and the worst by 2.5 eV, which can reverse the change on switching. So such a difference may come from the face that was found, and not from the film or electrode."], "members": [{"member": "BaTiO₃", "note": "Its cell has 94 Å², with an electrode strained by up to 2%. ", "r²SCAN+rVV10": 0.04, "PBEsol": -0.02, "LDA": -0.03, "RPBE": 0.01, "TASK": 0.1}, {"member": "PbTiO₃", "note": "Its cell has 75 Å², with an electrode strained by up to 2%. It has doubts on carriers that may spill into the film in r²SCAN+rVV10 and a barrier that electrons in the film probably pin.", "PBEsol": 0.15, "LDA": 0.13, "RPBE": 0.18, "TASK": 0.36}, {"member": "PbZr₀.₅Ti₀.₅O₃", "note": "Its cell has 95 Å², with an electrode strained by up to 2%.", "r²SCAN+rVV10": 0.95, "PBEsol": 0.72, "LDA": 0.68, "RPBE": 0.78, "TASK": 1.13}]}, {"quantity": "the upward polarisation in the film's middle, as a share of the bulk's at the same strain, after relaxing from the upward state", "methods_and_checks": ["Each is a shorted, periodic stack at 0 K, relaxed in r²SCAN+rVV10 in VASP from one domain, with interfaces that the learned potential PET-MAD proposed. The other methods are single points on that structure. The electrodes are strained onto the film, by amounts and in cells that can differ between members. An alloy is one ordered arrangement. A stack with an electrode of pure Fe, Co or Ni has collinear spin, and any other has no spin, even if it's magnetic. The barriers' changes on switching also miss our mark. Eight are a mean of 0.7 eV (130%) from measured ones, which is worse than guessing no change. SrRuO₃'s screening length on BaTiO₃ is 2.1 and 3.4 times two measured ones. An electrode twice as thick moved two stacks' changes by 0.05 eV (14 and 10%). Faces of nearly the same energy can have very different barriers, and the search can miss a lower one. Between HfO₂, Hf₀.₅Zr₀.₅O₂ and ZrO₂ on one electrode, beyond the usual shift between those films, 30% of the barriers differed by over 0.25 eV (14% of their mean), and the worst by 2.5 eV, which can reverse the change on switching. So such a difference may come from the face that was found, and not from the film or electrode."], "members": [{"member": "BaTiO₃", "note": "Its cell has 94 Å², with an electrode strained by up to 2%. ", "r²SCAN+rVV10": 0.49}, {"member": "PbTiO₃", "note": "Its cell has 75 Å², with an electrode strained by up to 2%. It has doubts on carriers that may spill into the film in r²SCAN+rVV10 and a barrier that electrons in the film probably pin.", "r²SCAN+rVV10": 0.97}, {"member": "PbZr₀.₅Ti₀.₅O₃", "note": "Its cell has 95 Å², with an electrode strained by up to 2%.", "r²SCAN+rVV10": 0.97}]}, {"quantity": "the top electrode's electron barrier with the polarisation pointing away from it, less that with it pointing towards it, in eV", "methods_and_checks": ["Each is a shorted, periodic stack at 0 K, relaxed in r²SCAN+rVV10 in VASP from one domain, with interfaces that the learned potential PET-MAD proposed. The other methods are single points on that structure. The electrodes are strained onto the film, by amounts and in cells that can differ between members. An alloy is one ordered arrangement. A stack with an electrode of pure Fe, Co or Ni has collinear spin, and any other has no spin, even if it's magnetic. A barrier is the distance from the Fermi level to the film's band edge, extrapolated to its outermost cations along the straight line of the electrostatic potential at its middle's atoms, whose slope is the field. In a polar (001) fluorite that line is fitted with a tail from each face, which falls to 31% a plane, so its field is the one that the middle would have without the faces' distortions. A cubic electrode on a perovskite starts from one registry in both polarities, and otherwise each polarity has its own lowest interfaces. A change in their bonding can outweigh the imperfect screening, and reverse the sign. The barriers' changes on switching also miss our mark. Eight are a mean of 0.7 eV (130%) from measured ones, which is worse than guessing no change. SrRuO₃'s screening length on BaTiO₃ is 2.1 and 3.4 times two measured ones. An electrode twice as thick moved two stacks' changes by 0.05 eV (14 and 10%). Faces of nearly the same energy can have very different barriers, and the search can miss a lower one. Between HfO₂, Hf₀.₅Zr₀.₅O₂ and ZrO₂ on one electrode, beyond the usual shift between those films, 30% of the barriers differed by over 0.25 eV (14% of their mean), and the worst by 2.5 eV, which can reverse the change on switching. So such a difference may come from the face that was found, and not from the film or electrode."], "members": [{"member": "BaTiO₃", "note": "Its cell has 94 Å², with an electrode strained by up to 2%. "}, {"member": "PbTiO₃", "note": "Its cell has 75 Å², with an electrode strained by up to 2%. It has doubts on carriers that may spill into the film in r²SCAN+rVV10 and a barrier that electrons in the film probably pin.", "r²SCAN+rVV10": 0.18, "PBEsol": 0.13, "LDA": 0.12, "RPBE": 0.15}, {"member": "PbZr₀.₅Ti₀.₅O₃", "note": "Its cell has 95 Å², with an electrode strained by up to 2%.", "r²SCAN+rVV10": 0.29, "PBEsol": 0.24, "RPBE": 0.27, "TASK": 0.35}]}, {"quantity": "the top electrode's effective screening length, in Å", "methods_and_checks": ["Each is a shorted, periodic stack at 0 K, relaxed in r²SCAN+rVV10 in VASP from one domain, with interfaces that the learned potential PET-MAD proposed. The other methods are single points on that structure. The electrodes are strained onto the film, by amounts and in cells that can differ between members. An alloy is one ordered arrangement. A stack with an electrode of pure Fe, Co or Ni has collinear spin, and any other has no spin, even if it's magnetic. A barrier is the distance from the Fermi level to the film's band edge, extrapolated to its outermost cations along the straight line of the electrostatic potential at its middle's atoms, whose slope is the field. In a polar (001) fluorite that line is fitted with a tail from each face, which falls to 31% a plane, so its field is the one that the middle would have without the faces' distortions. The effective screening length is ε₀ times the barrier's change on switching, over the displacement field's. A cubic electrode on a perovskite starts from one registry in both polarities, and otherwise each polarity has its own lowest interfaces. A change in their bonding can outweigh the imperfect screening, and reverse the sign. The barriers' changes on switching also miss our mark. Eight are a mean of 0.7 eV (130%) from measured ones, which is worse than guessing no change. SrRuO₃'s screening length on BaTiO₃ is 2.1 and 3.4 times two measured ones. An electrode twice as thick moved two stacks' changes by 0.05 eV (14 and 10%). Faces of nearly the same energy can have very different barriers, and the search can miss a lower one. Between HfO₂, Hf₀.₅Zr₀.₅O₂ and ZrO₂ on one electrode, beyond the usual shift between those films, 30% of the barriers differed by over 0.25 eV (14% of their mean), and the worst by 2.5 eV, which can reverse the change on switching. So such a difference may come from the face that was found, and not from the film or electrode."], "members": [{"member": "BaTiO₃", "note": "Its cell has 94 Å², with an electrode strained by up to 2%. "}, {"member": "PbTiO₃", "note": "Its cell has 75 Å², with an electrode strained by up to 2%. It has doubts on carriers that may spill into the film in r²SCAN+rVV10 and a barrier that electrons in the film probably pin.", "r²SCAN+rVV10": 0.009}, {"member": "PbZr₀.₅Ti₀.₅O₃", "note": "Its cell has 95 Å², with an electrode strained by up to 2%.", "r²SCAN+rVV10": 0.016}]}, {"quantity": "the field along the polarisation, in MV/cm", "methods_and_checks": ["Each is a shorted, periodic stack at 0 K, relaxed in r²SCAN+rVV10 in VASP from one domain, with interfaces that the learned potential PET-MAD proposed. The other methods are single points on that structure. The electrodes are strained onto the film, by amounts and in cells that can differ between members. An alloy is one ordered arrangement. A stack with an electrode of pure Fe, Co or Ni has collinear spin, and any other has no spin, even if it's magnetic. A barrier is the distance from the Fermi level to the film's band edge, extrapolated to its outermost cations along the straight line of the electrostatic potential at its middle's atoms, whose slope is the field. In a polar (001) fluorite that line is fitted with a tail from each face, which falls to 31% a plane, so its field is the one that the middle would have without the faces' distortions. A cubic electrode on a perovskite starts from one registry in both polarities, and otherwise each polarity has its own lowest interfaces. A change in their bonding can outweigh the imperfect screening, and reverse the sign. The barriers' changes on switching also miss our mark. Eight are a mean of 0.7 eV (130%) from measured ones, which is worse than guessing no change. SrRuO₃'s screening length on BaTiO₃ is 2.1 and 3.4 times two measured ones. An electrode twice as thick moved two stacks' changes by 0.05 eV (14 and 10%). Faces of nearly the same energy can have very different barriers, and the search can miss a lower one. Between HfO₂, Hf₀.₅Zr₀.₅O₂ and ZrO₂ on one electrode, beyond the usual shift between those films, 30% of the barriers differed by over 0.25 eV (14% of their mean), and the worst by 2.5 eV, which can reverse the change on switching. So such a difference may come from the face that was found, and not from the film or electrode."], "members": [{"member": "BaTiO₃", "note": "Its cell has 94 Å², with an electrode strained by up to 2%. "}, {"member": "PbTiO₃", "note": "Its cell has 75 Å², with an electrode strained by up to 2%. It has doubts on carriers that may spill into the film in r²SCAN+rVV10 and a barrier that electrons in the film probably pin.", "r²SCAN+rVV10": -0.89, "PBEsol": -0.62, "LDA": -0.56, "RPBE": -0.73, "TASK": -1.19}, {"member": "PbZr₀.₅Ti₀.₅O₃", "note": "Its cell has 95 Å², with an electrode strained by up to 2%.", "r²SCAN+rVV10": -1.38, "PBEsol": -1.15, "LDA": -1.21, "RPBE": -1.27, "TASK": -1.63}]}]}